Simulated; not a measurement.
{"film": "amorphous Ga–Zn oxide (Ga:Zn = 1:1)", "defect": "an oxygen vacancy", "method": "Plane-wave PAW DFT in VASP 6.6.1, with the potentials In_d, Ga_d_GW, Zn, O and H, at 450 eV, in a periodic amorphous cell of about 72 metal atoms, made self-consistent at the one k-point (¼, ¼, ¼). Each run begins with a rough one in PBEsol, which in a charged cell gives a BRMIX warning, as it starts from neutral atoms. Every run is a single point at a structure that r²SCAN relaxed in our DFT code, in a cell that a learned potential had quenched. A defect's structure is a minimum from a search about one site. It needn't be the lowest there, nor its charge the stable one. The cell has one defect for about 100 O, and a uniform background cancels any charge. Its O are matched to the perfect film's by the least movement, which also names any vacant site, and a distance from the defect is from the nearest of that site and its H. r²SCAN and LAK are meta-GGAs, and HSE06 is a screened hybrid. A quadrupole coupling, as NMR sees it, is C_Q = eQV_zz/h, where V_zz is the largest principal value in size of the electric field gradient at the nucleus, with the atoms at rest and no spin. η is that tensor's asymmetry, from 0 to 1, and near 1 the sign of C_Q means little. Q is 2.85783 for ²H, −25.58 for ¹⁷O, 772 for ¹¹⁵In, 107 for ⁷¹Ga and 122 for ⁶⁷Zn, in mb (Pyykkö, Mol. Phys. 116, 1328, 2018), the last good to 8%. The cores are frozen, so their polarisation is left out. The atoms described are any H, any hydroxyl's O, the nearest metal to any H on metal and, where electrons are trapped, the nearby metal or pair of metals whose spheres gain most s electrons in r²SCAN. Beside an H, those must also match the metals that hold the electrons in our DFT code. If that leaves no O or no metal, the most changed one is added, which is that within 4 Å whose 1s level the defect moves most, up or down. In, Ga and Zn count as bonded to O within 2.65, 2.35 and 2.5 Å, and to H within 2.45, 2.2 and 2.25, and H to O within 1.3.", "film's_making": "The film is modelled by 8 cubic, periodic and stoichiometric cells of 162 atoms, with no surface and no hydrogen of their own. A learned potential cooled each from a melt, at 10 K/ps from 1,900 to 700 K, at no pressure. r²SCAN relaxed the cells to zero pressure, though a cube keeps a shear stress of about 1 GPa, and aged them: it put a vacancy (neutral, and +2) or a proton at each O, or a hydride beside each metal atom, relaxed, undid that and relaxed again, and kept any form that was over 0.04 eV lower with no O–O or metal–metal bond. A wider search can still find lower ones. A sputtered or ALD film isn't made so, and its structure may differ.", "known_errors": "Against PySCF's r²SCAN with all electrons in 11 small molecules, the gradients at In, Ga and Zn were on average 10 to 12% too small with the usual potentials, and 2 to 4% with semicore ones, which free the next s and p shells. With either they were about 4% too small at O, and 3% too large at H. In four cells of amorphous InGaZnO₄, semicore potentials raised In's by 10%, Ga's by 9% and Zn's by 4%. No value here is corrected for that. In five defects' cells with the usual potentials, a cutoff of 600 eV or four k-points moved an element's in r²SCAN by under 1% on average. No larger cell was tried, and no second code has repeated a film.", "lab_check": "Against seven measured couplings of Zn, Ga and O in crystalline oxides and hydroxides, r²SCAN's median miss was 20%, which misses our bar of 15%, LAK's 20% and HSE06's 18%. r²SCAN's were 20 to 26% too small at three Ga, 43% at the one Zn, and up to 17% too large at three O. With semicore potentials, which we tried afterwards, its median miss was 18%. We found none at In or H, or in a film.", "series": "Quadrupole couplings: oxygen vacancies in amorphous Ga–Zn oxide (Ga:Zn = 1:1)", "cell": {"name": "cell 8, site 138", "atoms_with_no_defect": "Ga36 Zn36 O90", "side_Å": 12.65, "film's_density_g/cm³": 5.17}, "charge": "0", "metals_about_the_vacant_site_in_the_perfect_film": "Ga2Zn", "atoms_within_4_Å_of_the_defect_or_described_below,_by_their_numbers_in_this_cell,_xyz_in_Å": "the vacant site: 0.00 0.00 0.00; Zn 71: -0.86 1.16 -0.52; Ga 24: 1.53 0.34 -0.41; Ga 0: -0.67 -2.30 0.73; O 157: 0.99 -1.79 1.51; O 113: -2.00 1.64 1.13; O 86: -1.43 -2.29 -1.01; O 130: 2.36 -1.16 -1.23; O 78: -2.47 0.45 -1.51; O 149: 2.76 0.38 1.04; Zn 54: 1.58 0.08 2.54; O 87: -2.09 -1.71 1.77; O 81: 2.38 2.23 -0.71; Ga 21: -0.79 2.05 2.51; O 133: -0.09 0.55 3.32; O 114: -0.54 3.10 -1.22; Zn 39: -2.97 0.05 1.79; Zn 45: 2.03 -2.83 -0.05; Ga 29: -2.49 -1.12 -2.48; Zn 44: 1.02 3.56 0.02; O 89: 0.30 3.31 1.79", "about_this_form": ["The perfect film here is a lower form of the cell, to which the search for this defect led."], "nuclei": [{"nucleus": "¹⁷O of atom 157", "is": "the most changed O within 4 Å", "neighbours_(and_how_many_O_each_metal_has)": "Ga at 1.90 Å (4 O), Zn at 1.99 Å (4 O), Zn at 2.15 Å (5 O), Zn at 2.21 Å (4 O)", "from_the_defect_Å": 2.55, "in_the_perfect_film": "Zn at 1.87 Å (4 O), Zn at 2.01 Å (4 O), Zn at 2.01 Å (4 O), Zn at 2.08 Å (4 O)", "moved_from_there_Å": 1.18, "in_the_perfect_film_in_r²SCAN": {"C_Q_MHz": -2.71, "η": 0.71}, "C_Q_MHz": {"r²SCAN": -4.75, "LAK": -4.61, "HSE06": -4.88}, "η": {"r²SCAN": 0.52, "LAK": 0.54, "HSE06": 0.5}}, {"nucleus": "⁷¹Ga of atom 24", "is": "a metal with a share of the trapped electrons", "neighbours": "O at 1.90, 1.91 and 2.09 Å; nearest metal Zn at 2.52 Å", "from_the_defect_Å": 1.62, "in_the_perfect_film": "O at 1.83, 1.85, 1.86 and 1.94 Å; nearest metal Ga at 2.98 Å", "moved_from_there_Å": 0.36, "s_electrons_gained_in_r²SCAN": 0.13, "in_the_perfect_film_in_r²SCAN": {"C_Q_MHz": 23.0, "η": 0.63}, "C_Q_MHz": {"r²SCAN": 31.9, "LAK": -33.0, "HSE06": -32.9}, "η": {"r²SCAN": 0.98, "LAK": 0.98, "HSE06": 1.0}}, {"nucleus": "⁶⁷Zn of atom 71", "is": "a metal with a share of the trapped electrons", "neighbours": "O at 2.02, 2.06 and 2.09 Å; nearest metal Ga at 2.52 Å", "from_the_defect_Å": 1.53, "in_the_perfect_film": "O at 1.95, 1.97, 1.99 and 1.99 Å; nearest metal Ga at 3.08 Å", "moved_from_there_Å": 0.49, "s_electrons_gained_in_r²SCAN": 0.07, "in_the_perfect_film_in_r²SCAN": {"C_Q_MHz": -9.2, "η": 0.73}, "C_Q_MHz": {"r²SCAN": -15.4, "LAK": -16.3, "HSE06": -16.5}, "η": {"r²SCAN": 0.45, "LAK": 0.44, "HSE06": 0.41}}], "other_atoms_within_4_Å": {"columns": "the atom (and its neighbours), its distance from the defect in Å, C_Q in MHz in the perfect film in r²SCAN, the same here in r²SCAN, LAK and HSE06, and η here in r²SCAN", "rows": ["Ga 0 (4 O) 2.50 11.6 19.7 19.8 20.3 0.29", "O 113 (GaZn3) 2.82 -1.73 -1.31 -1.30 1.32 0.98", "O 86 (Ga3, was Ga3Zn) 2.89 3.20 4.17 3.94 4.33 0.91", "O 130 (Ga2Zn) 2.91 5.41 4.48 4.24 4.65 0.76", "O 78 (Ga2Zn) 2.93 5.90 6.07 5.69 6.27 0.29", "O 149 (GaZn2, was Ga2Zn2) 2.97 -1.82 -3.11 -3.04 -3.14 0.47", "Zn 54 (4 O) 2.99 27.3 39.0 39.6 39.3 0.55", "O 87 (Ga2Zn) 3.23 5.35 5.90 5.53 6.07 0.23", "O 81 (Ga2Zn2) 3.34 -2.59 2.59 2.47 2.67 0.91", "Ga 21 (4 O) 3.34 -9.5 -10.9 -10.7 -11.3 0.55", "O 133 (GaZn2) 3.36 5.66 5.60 5.20 5.79 0.33", "O 114 (GaZn3) 3.37 2.34 2.35 -2.22 2.46 0.96", "Zn 39 (4 O) 3.47 -10.0 10.4 10.5 10.6 0.86", "Zn 45 (5 O, was 4 O) 3.48 16.2 -26.5 -27.0 -27.3 0.40", "Ga 29 (5 O) 3.69 -8.2 -21.2 -21.3 -22.0 0.58", "Zn 44 (4 O) 3.70 19.6 19.3 19.5 19.7 0.44", "O 89 (GaZn2) 3.78 5.03 4.87 4.53 5.05 0.32"]}, "run_times": ["r²SCAN ground state, with core levels and field gradients, in VASP, 2 runs (161 to 162 atoms): 584 to 585 s each on 16 vCPUs (AMD EPYC).", "LAK ground state, with core levels and field gradients, in VASP (161 atoms): 727 s on 16 vCPUs (Intel Xeon).", "HSE06 ground state, with core levels and field gradients, in VASP (161 atoms): 2,312 s on 16 vCPUs (Intel Xeon)."]}